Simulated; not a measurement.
{"formula": "Sc4PtIn3", "space_group": "P4/mmm", "property": "orbital make-up of the electronic states", "method": {"name": "r²SCAN, with Löwdin's projections of the states", "program": "our DFT code", "known_error": "In our tests on 61 crystals, our DFT code and VASP agreed within 0.05 eV on a centre and 1 point on a share nine times in ten, but another choice of orbitals often changes a share by 10 to 60% of itself, and typically moves a centre by 0.1 eV, or by 0.3 for an early metal's d and 0.7 for a metal's p."}, "notes": ["Our DFT code projects the states on free atoms' orbitals, made orthogonal by Löwdin's method, and our own script averages over energy, so counts and shares are approximate.", "A shell's centre is the mean energy of the middle 80% of its filled states, over all its element's atoms, and its marks are the means around their 10% and 90% points. Its count includes its share of the bonds, so a formally empty shell has one too.", "Energies are from the Fermi level, and states are counted down to −12 eV, or −17 for Sc 3d, In 5s and In 5p. A shell may have gaps between its marks, so its centre is a mean and needn't be a level. Weight in a distant band can pull a mark far out, and the centre too.", "Densities of states are of both spins, and are converged to about 5%, except beside narrow peaks and in dips. Those at the Fermi level are averaged over about 0.1 eV, so beside a steep edge they take in its tail.", "The rest of the states lies in shells that aren't named, such as most elements' outer s, or in no orbital, as between the atoms. Most metals' empty p shells aren't projected on, so their neighbours' counts and shares take in part of that weight.", "The d shell of Sc is wide enough to take in part of the neighbours' states, so its weight in the filled states and at the Fermi level can be too high.", "These states are calculated without spin–orbit coupling, which would split In 5p and Pt 5d.", "The remaining notes are on the crystal's structure and ground state.", "r²SCAN can give a metal moments that are too large, or that the real one lacks, and can choose the wrong order."], "caution": "The crystal's structure or ground state is in some doubt; see the notes after the results.", "structure": {"cell": {"a": 3.254, "c": 16.111}, "sites": [["Sc", "2g", 0, 0, 0.101], ["Sc", "2g", 0, 0, 0.3671], ["Pt", "1c", 0.5, 0.5, 0], ["In", "1d", 0.5, 0.5, 0.5], ["In", "2h", 0.5, 0.5, 0.2358]], "relaxed_in": "r²SCAN", "starting_structure": "a calculated one from the Alexandria database"}, "values": {"filled_shells": {"Sc 3d": {"electrons_per_atom": 1.8, "centre_eV": -1.97, "lower_mark_eV": -5.1, "upper_mark_eV": -0.3}, "Pt 5d": {"electrons_per_atom": 9.0, "centre_eV": -4.04, "lower_mark_eV": -5.0, "upper_mark_eV": -2.5}, "In 5s": {"electrons_per_atom": 1.2, "centre_eV": -5.92, "lower_mark_eV": -8.0, "upper_mark_eV": -2.8}, "In 5p": {"electrons_per_atom": 2.5, "centre_eV": -2.55, "lower_mark_eV": -6.2, "upper_mark_eV": -0.7}}, "states_at_the_fermi_level_per_eV_per_atom": 0.65, "mean_states_per_eV_per_atom_in_ranges_from_the_fermi_level": {"−1.5 to 0 eV": 0.57, "−0.3 to 0 eV": 0.54, "0 to 0.3 eV": 0.66, "0 to 1.5 eV": 0.96}, "shares_at_the_fermi_level_percent": {"Sc 3d": 71, "In 5p": 14, "Pt 5d": 5, "In 5s": 2, "the rest": 8}, "states_at_the_fermi_level_per_eV_per_atom_of_its_element": {"Sc 3d": 0.92, "Pt 5d": 0.25, "In 5s": 0.032, "In 5p": 0.25}}, "ground_state": {"method": "r²SCAN", "program": "our DFT code", "energy_above_hull_meV_per_atom": 42, "magnetic_order": "antiferromagnetic", "kind_of_order_is_decided_in_this_method": false}, "notes_on_the_results": {"notes": ["Within 1.5 eV of the Fermi level the density of states, per eV and atom and averaged over about 0.1 eV, is highest (1.44) at +1.30 eV. Within 1.5 eV of the Fermi level it is lowest (0.45) at −0.30 eV.", "The remaining notes are on the crystal's structure and ground state.", "The magnetic order is undecided, since the lowest states are too close to rank with confidence."]}, "run_times": {"this_property": ["Our DFT code, r²SCAN single point with density of states (16 atoms, 363 k-points, 1,200-point k-mesh for the density of states, spin-polarised): 58 s on 16 vCPUs (AMD EPYC)."]}}